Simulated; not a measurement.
{"formula": "SrAgBrCl2", "space_group": "P2_1/m", "property": "relaxed structure and formation energy", "method": {"name": "r²SCAN+rVV10", "program": "dft"}, "notes": ["A learned potential took the relaxation's first steps, and DFT finished it. No distortion of lower symmetry was looked for, except any that an order of spins or orbitals brings, so the crystal may be unstable against one.", "The hull is built from a list of measured and predicted phases of these elements, in the same method. Most of those were relaxed by a learned potential and then loosely by DFT, which in a few left the potential's cell as it was.", "In our tests the cohesive energies of 22 transition metals missed by 0.4 eV per atom on average, and a compound carries its elements' errors in proportion.", "A label such as Cl1 counts that element's sites, in the structure's order.", "Our list of phases has no other structure of this formula, so none was compared.", "r²SCAN+rVV10 puts Cu's and Ag's filled d levels too high, so such a compound's gap is typically 1 to 2 eV too narrow, and can close."], "structure": {"cell": {"a": 7.666, "b": 4.609, "c": 8.326, "beta": 90.46}, "sites": [["Ag", "2e", 0.1601, 0.25, 0.4571], ["Sr", "2e", 0.7263, 0.25, 0.0854], ["Br", "2e", 0.1304, 0.25, 0.134], ["Cl", "2e", 0.4744, 0.25, 0.8198], ["Cl", "2e", 0.777, 0.25, 0.437]], "relaxed_in": "r²SCAN+rVV10", "before_relaxation": {"source": "a calculated one from the Alexandria database", "space_group": "P2_1/m", "cell": {"a": 8.061, "b": 4.65, "c": 8.577, "beta": 94.05}, "sites": [["Ag", "2e", 0.1716, 0.25, 0.4491], ["Sr", "2e", 0.7313, 0.25, 0.0797], ["Br", "2e", 0.1317, 0.25, 0.1327], ["Cl", "2e", 0.4581, 0.25, 0.8326], ["Cl", "2e", 0.7974, 0.25, 0.4276]]}}, "values": {"formation_energy_eV_per_atom": -1.815, "energy_above_hull_meV_per_atom": 119, "cohesive_energy_eV_per_atom": 3.66, "band_gap_eV": 3.21, "gap_is_direct": false, "least_direct_gap_eV": 3.24, "density_g_per_cm3": 3.91, "volume_Å3_per_atom": 29.42, "magnetic_order": "none", "dimensions_of_bonding": 3, "is_polar": false, "nearest_neighbours_Å": {"Ag–Cl": 2.51, "Ag–Br": 2.7, "Sr–Cl": 2.88}, "neighbours": {"Ag": "3 Cl (2 at 2.51 and 1 at 2.94 Å) and 1 Br at 2.70 Å [AgCl₃Br, with angles of 82, 102, 111 and 133°]", "Sr": "4 Cl (2 at 2.88, 1 at 2.92 and 1 at 2.95 Å) and 3 Br (1 at 3.12 and 2 at 3.14 Å)", "Br": "1 Ag at 2.70 Å and 3 Sr (1 at 3.12 and 2 at 3.14 Å)", "Cl1": "3 Sr (2 at 2.88 and 1 at 2.92 Å)", "Cl2": "3 Ag (2 at 2.51 and 1 at 2.94 Å, the nearest two 133° apart) and 1 Sr at 2.95 Å"}, "shortest_distances_of_other_pairs_Å": {"Ag–Ag": 3.45}, "lowest_mixture_of_other_formulas": [{"formula": "SrCl2", "space_group": "Pnma", "share_of_atoms": 0.6, "formation_energy_eV_per_atom": -2.932, "structure_is_by_analogy": true}, {"formula": "AgBr", "space_group": "Fm-3m", "share_of_atoms": 0.4, "formation_energy_eV_per_atom": -0.436, "structure_is_from": "the Materials Project"}], "energy_above_that_mixture_meV_per_atom": 119}, "notes_on_the_results": {"notes": ["Through its 1 Br and 3 Cl, Ag shares edges with 2 Ag and 1 Sr, and corners with 2 Ag (Ag–Cl–Ag 133°) and 4 Sr. Through its 3 Br and 4 Cl, Sr shares edges with 1 Ag and 6 Sr, and corners with 4 Ag.", "Without a learned potential's first steps, DFT ends in a similar structure, which isn't clearly lower.", "The formation energy is relative to fcc Ag, fcc Sr (ferromagnetic in r²SCAN+rVV10, unlike the real metal; the moments lower that metal by about 8 meV per Sr atom), solid Br₂ and Cl₂ molecules.", "The SrCl₂ in the mixture lies 9 meV per atom below a measured form, which is in space group Fm-3m (COD 1541509).", "No moments survive from a start with parallel spins.", "The band gap is indirect, from a point near k = (0.5, 0.13, 0) to Γ. The least direct gap lies at Γ. Here k is in the reciprocal axes of the conventional cell."], "on_the_method": {"known_error": "On compounds with a large volume per atom in our tests, it missed measured formation enthalpies by 0.06 eV per atom and volumes by 1.7% on average. Its competing phases and elements may have used any of our builds. Put on one zero, their energies agreed within 0.13 meV per atom in nine of ten, but about one magnetic run in fifty ended in another state."}}, "run_times": {"relaxation_and_ground_state": ["The learned potential PET-MAD, first guess at the structure, which DFT may not use (10 atoms): 13 s on 4 vCPUs (Intel Xeon).", "r²SCAN+rVV10 single point, 2 runs (10 atoms, spin-polarised): 15 s (36 k-points) and 15 s (32 k-points) on 4 vCPUs (Intel Xeon).", "r²SCAN+rVV10 single point, 2 runs (10 atoms, 144 k-points): 8 to 12 s each on 16 vCPUs (Intel Xeon).", "r²SCAN+rVV10 relaxation, 2 runs (10 atoms, 36 k-points): 10 s (7 steps) and 14 s (10 steps) on 16 vCPUs (Intel Xeon).", "r²SCAN+rVV10 relaxation, 2 runs (10 atoms, 24 k-points): 16 s (6 steps) and 17 s (2 steps) on 4 vCPUs (Intel Xeon).", "r²SCAN+rVV10 single point with band energies (10 atoms, 36 k-points, bands at 80 k-points): 12 s on 16 vCPUs (Intel Xeon).", "r²SCAN+rVV10 single point with band energies (10 atoms, 36 k-points, bands at 32 k-points): 11 s on 4 vCPUs (Intel Xeon).", "Together these used 21 vCPU-minutes."]}}